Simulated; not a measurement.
{"formula": "BaSr5Au4", "space_group": "C2/m", "property": "relaxed structure and formation energy", "method": {"name": "r²SCAN", "program": "dft", "known_error": "On alloys and other crystals with few anions or none in our tests, it missed measured formation enthalpies by 0.05 eV per atom and volumes by 1.5% on average. Its competing phases and elements may have used any of our builds. Put on one zero, their energies agreed within 0.13 meV per atom in nine of ten, but about one magnetic run in fifty ended in another state."}, "notes": ["A learned potential took the relaxation's first steps, and DFT finished it. No distortion of lower symmetry was looked for, except any that an order of spins or orbitals brings, so the crystal may be unstable against one.", "The values with spin–orbit coupling rest on a further run, with no atom moved. All the others leave it out.", "The hull is built from a list of measured and predicted phases of these elements, in the same method. Most of those were relaxed by a learned potential and then loosely by DFT, which in a few left the potential's cell as it was.", "In our tests the cohesive energies of 22 transition metals missed by 0.4 eV per atom on average, and a compound carries its elements' errors in proportion.", "The states at the Fermi level are averaged over about 0.1 eV.", "A label such as Sr1 counts that element's sites, in the structure's order.", "The formation energy is relative to bcc Ba, fcc Sr (ferromagnetic in r²SCAN, unlike the real metal; the moments lower that metal by about 8 meV per Sr atom) and fcc Au.", "Our list of phases has no other structure of this formula, so none was compared."], "values": {"formation_energy_eV_per_atom": -0.607, "energy_above_hull_meV_per_atom": 81, "cohesive_energy_eV_per_atom": 3.08, "band_gap_eV": 0.0, "states_at_fermi_level_per_eV_per_atom": 0.71, "unenhanced_sommerfeld_coefficient_mJ_per_K2_per_mol_of_atoms": 1.67, "density_g_per_cm3": 6.6, "volume_Å3_per_atom": 34.29, "magnetic_order": "none", "formation_energy_with_spin_orbit_eV_per_atom": -0.609, "band_gap_with_spin_orbit_eV": 0.0, "states_at_fermi_level_with_spin_orbit_per_eV_per_atom": 0.63, "dimensions_of_bonding": 3, "is_polar": false, "nearest_neighbours_Å": {"Sr–Au": 3.21, "Ba–Au": 3.39}, "neighbours": {"Ba": "6 Au at 3.39 Å and 6 Sr (4 at 3.83 and 2 at 3.85 Å)", "Sr1": "6 Au (4 at 3.31 and 2 at 3.32 Å), 4 Sr at 3.84 Å and 2 Ba at 3.85 Å", "Sr2": "5 Au at 3.25 to 3.35 Å, 4 Sr (1 at 3.68, 2 at 3.89 and 1 at 4.03 Å) and 2 Ba at 3.83 Å", "Sr3": "5 Au at 3.21 to 3.33 Å and 6 Sr at 3.68 to 4.03 Å", "Au1": "7 Sr at 3.25 to 3.32 Å and 1 Ba at 3.39 Å", "Au2": "6 Sr at 3.21 to 3.35 Å and 2 Ba at 3.39 Å"}, "shortest_distances_of_other_pairs_Å": {"Au–Au": 3.72}, "lowest_mixture_of_other_formulas": [{"formula": "Sr3Au2", "space_group": "R-3", "share_of_atoms": 0.719, "formation_energy_eV_per_atom": -0.693, "structure_is_from": "the Materials Project"}, {"formula": "Ba2Sr3Au4", "space_group": "P2_1/c", "share_of_atoms": 0.169, "formation_energy_eV_per_atom": -0.75, "structure_is_from": "Alexandria"}, {"formula": "Ba5SrAu3", "space_group": "P2/m", "share_of_atoms": 0.113, "formation_energy_eV_per_atom": -0.569, "structure_is_from": "Alexandria"}], "energy_above_that_mixture_meV_per_atom": 81}, "structure": {"cell": {"a": 17.918, "b": 5.474, "c": 7.709, "beta": 114.92}, "sites": [["Ba", "2a", 0, 0, 0], ["Sr", "2c", 0, 0, 0.5], ["Sr", "4i", 0.3355, 0, 0.8217], ["Sr", "4i", 0.3345, 0, 0.3436], ["Au", "4i", 0.1691, 0, 0.4237], ["Au", "4i", 0.4935, 0, 0.2526]], "relaxed_in": "r²SCAN", "before_relaxation": {"source": "a calculated one from the Alexandria database", "space_group": "C2/m", "cell": {"a": 18.138, "b": 5.501, "c": 7.791, "beta": 114.78}, "sites": [["Ba", "2a", 0, 0, 0], ["Sr", "2c", 0, 0, 0.5], ["Sr", "4i", 0.3347, 0, 0.8241], ["Sr", "4i", 0.3356, 0, 0.3475], ["Au", "4i", 0.1696, 0, 0.4234], ["Au", "4i", 0.492, 0, 0.2503]]}}, "notes_on_the_results": {"notes": ["No lower state came from starting with parallel spins."]}, "run_times": {"relaxation_and_ground_state": ["The learned potential PET-MAD, first guess at the structure, which DFT may not use (10 atoms): 10 s on 4 vCPUs (Intel Xeon).", "r²SCAN single point, 2 runs (10 atoms): 20 s (120 k-points, light settings) and 24 s (24 k-points, spin-polarised) on 4 vCPUs (Intel Xeon).", "r²SCAN single point, 3 runs (10 atoms): from 8 s (243 k-points) to 14 s (120 k-points, spin-polarised, light settings) on 16 vCPUs, summing to 31 s.", "r²SCAN relaxation (10 atoms, 135 k-points, 3 steps): 13 s on 16 vCPUs (Intel Xeon).", "r²SCAN single point with band energies (10 atoms, 135 k-points, bands at 164 k-points): 22 s on 16 vCPUs (Intel Xeon).", "r²SCAN single point with density of states (10 atoms, 72 k-points, 576-point k-mesh for the density of states): 17 s on 16 vCPUs (Intel Xeon).", "r²SCAN+SOC single point with density of states (10 atoms, 72 k-points, 576-point k-mesh for the density of states): 50 s on 16 vCPUs (Intel Xeon).", "Together these used 39 vCPU-minutes."]}}